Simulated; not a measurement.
{"formula": "Rb2NbNiS4", "space_group": "Fddd", "property": "relaxed structure and formation energy", "method": {"name": "r²SCAN+rVV10", "program": "dft"}, "notes": ["A learned potential took the relaxation's first steps, and DFT finished it. No distortion of lower symmetry was looked for, except any that an order of spins or orbitals brings, so the crystal may be unstable against one.", "The hull is built from a list of measured and predicted phases of these elements, in the same method. Most of those were relaxed by a learned potential and then loosely by DFT, which in a few left the potential's cell as it was.", "In our tests the cohesive energies of 22 transition metals missed by 0.4 eV per atom on average, and a compound carries its elements' errors in proportion.", "Our list of phases has no other structure of this formula, so none was compared.", "Its gap is called direct or indirect in the zone of the magnetic cell, which is twice as large as the crystal's primitive cell and folds its bands.", "r²SCAN's large moments can open a gap in a chalcogenide or pnictide of Fe, Co or Ni that is really a metal, as FeSe is, though a real gap may also be over twice as wide.", "r²SCAN+rVV10 can choose the wrong magnetic order, or give one to a crystal that really has none."], "caution": "Some of these results are doubtful; see the notes after them.", "values": {"formation_energy_eV_per_atom": -1.218, "energy_above_hull_meV_per_atom": 27, "cohesive_energy_eV_per_atom": 4.42, "band_gap_eV": 0.68, "gap_is_direct": true, "least_direct_gap_eV": 0.68, "density_g_per_cm3": 3.44, "volume_Å3_per_atom": 27.21, "magnetic_order": "antiferromagnetic", "kind_of_order_is_decided_in_this_method": true, "net_moment_μB_per_formula_unit": 0.0, "dimensions_of_bonding": 3, "is_polar": false, "nearest_neighbours_Å": {"Ni–S": 2.28, "Nb–S": 2.29, "Rb–S": 3.45}, "neighbours": {"Rb": "8 S at 3.45 to 3.63 Å", "Ni": "4 S at 2.28 Å and 2 Nb at 2.77 Å [NiS₄ tetrahedron]", "Nb": "4 S at 2.29 Å and 2 Ni at 2.77 Å [NbS₄ tetrahedron, angles 105 to 112°]", "S": "1 Ni at 2.28 Å, 1 Nb at 2.29 Å (Ni–S–Nb 75°) and 4 Rb at 3.45 to 3.63 Å"}, "shortest_distances_of_other_pairs_Å": {"Rb–Ni": 3.98, "Rb–Nb": 3.98}, "lowest_mixture_of_other_formulas": [{"formula": "Rb2Ni3S4", "space_group": "Fmmm", "share_of_atoms": 0.375, "formation_energy_eV_per_atom": -0.879, "structure_is_from": "the Materials Project"}, {"formula": "Rb3NbS4", "space_group": "Pnma", "share_of_atoms": 0.333, "formation_energy_eV_per_atom": -1.472, "structure_is_from": "the Materials Project"}, {"formula": "RbNb2S4", "space_group": "Pbcm", "share_of_atoms": 0.292, "formation_energy_eV_per_atom": -1.457, "structure_is_by_analogy": true}], "energy_above_that_mixture_meV_per_atom": 27}, "structure": {"origin_choice": 2, "cell": {"a": 5.549, "b": 13.234, "c": 23.719}, "sites": [["Rb", "16g", 0.125, 0.125, 0.4475], ["Ni", "8a", 0.125, 0.125, 0.125], ["Nb", "8b", 0.125, 0.125, 0.625], ["S", "32h", 0.1227, 0.2783, 0.3207]], "relaxed_in": "r²SCAN+rVV10", "before_relaxation": {"source": "a calculated one, made by putting other elements into a structure from the Materials Project or the Crystallography Open Database and relaxing it with the learned potential PET-OMat", "space_group": "Fddd", "origin_choice": 2, "cell": {"a": 5.558, "b": 13.797, "c": 24.31}, "sites": [["Rb", "16g", 0.125, 0.125, 0.4482], ["Ni", "8a", 0.125, 0.125, 0.125], ["Nb", "8b", 0.125, 0.125, 0.625], ["S", "32h", 0.1206, 0.2803, 0.3223]]}}, "notes_on_the_results": {"notes": ["Through its 4 S, Ni shares edges with 2 Nb. Through its 4 S, Nb shares edges with 2 Ni. That count leaves out Rb.", "The formation energy is relative to bcc Rb, ferromagnetic fcc Ni, bcc Nb and orthorhombic S₈.", "In its magnetic order, a distortion strains the crystal by up to 0.3% and shifts atoms by up to 0.05 Å, which is averaged out in the structure that is given."], "on_the_method": {"known_error": "On compounds with a large volume per atom in our tests, it missed measured formation enthalpies by 0.06 eV per atom and volumes by 1.7% on average. Its competing phases and elements may have used any of our builds. Put on one zero, their energies agreed within 0.13 meV per atom in nine of ten, but about one magnetic run in fifty ended in another state."}}, "run_times": {"relaxation_and_ground_state": ["The learned potential PET-OMat, first guess at the structure, which DFT may not use (16 atoms): 8 s on 4 vCPUs (AMD EPYC).", "r²SCAN+rVV10 single point, 2 runs (16 atoms): 17 s (48 k-points, light settings) and 30 s (20 k-points, spin-polarised) on 4 vCPUs (Intel Xeon).", "r²SCAN+rVV10 single point, 9 runs (spin-polarised): from 12 s (16 atoms, 72 k-points, light settings) to 6.1 min (32 atoms, 60 k-points) on 16 vCPUs, summing to 9.7 min.", "r²SCAN+rVV10 relaxation, 2 runs (spin-polarised): 32 s (16 atoms, 48 k-points, 5 steps) and 4.3 min (32 atoms, 60 k-points, 8 steps) on 16 vCPUs (Intel Xeon).", "r²SCAN+rVV10 single point with band energies, 2 runs (32 atoms, 60 k-points, spin-polarised): 4.6 min (bands at 67 k-points) and 6.7 min (bands at 113 k-points) on 16 vCPUs (Intel Xeon).", "Together these used 6.9 vCPU-hours."]}}